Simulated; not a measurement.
{"formula": "Ag2MnF8", "space_group": "P-3m1", "property": "band gap", "method": {"name": "HSE06, without phonons or spin–orbit coupling", "program": "dft", "known_error": "In our tests on 44 magnetic insulators of 3d metals, HSE06 missed the measured gap, mostly an edge of absorption, by 0.7 eV on average, and was usually too wide."}, "notes": ["Whether the gap is direct is judged in the zone of the magnetic cell, which is twice as large as the crystal's primitive cell and folds its bands.", "The remaining notes are on the crystal's structure and ground state.", "r²SCAN+U can choose the wrong magnetic order, or give one to a crystal that really has none."], "values": {"band_gap_eV": 2.45, "gap_type": "direct", "least_direct_gap_eV": 2.45, "sizes_of_the_largest_moments_within_atomic_spheres_μB": {"Mn": 2.52, "Ag": 0.57}}, "structure": {"cell": {"a": 6.419, "c": 4.142}, "sites": [["Ag", "2d", "1/3", "2/3", 0.2127], ["Mn", "1a", 0, 0, 0], ["F", "2d", "1/3", "2/3", 0.715], ["F", "6i", 0.1354, 0.8646, 0.2422]], "relaxed_in": "r²SCAN+U (U = 1.7 eV on Mn)", "starting_structure": "a calculated one from the Alexandria database"}, "ground_state": {"method": "r²SCAN+U", "program": "dft", "energy_above_hull_meV_per_atom": 76, "band_gap_eV": 0.67, "magnetic_order": "antiferromagnetic"}, "notes_on_the_results": {"notes": ["The remaining notes are on the crystal's structure and ground state.", "Another structure of this formula, one from Alexandria in space group C2/m, lies 37 meV per atom below the crystal."]}, "run_times": {"this_property": ["HSE06 single point with band energies (22 atoms, 36 k-points, bands at 4 k-points, spin-polarised): 60 s on 16 vCPUs (AMD EPYC)."]}}